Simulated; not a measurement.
{"material": "amorphous SiO₂/largely crystalline HfO₂ with an oxide layer of 50% Al and 50% Ho, at 10.9×10¹⁴ cations/cm²", "family": "thinner and thicker dipole layers between amorphous silica and largely crystalline hafnia", "design": {"dopant": "Al", "codopant": "Ho", "share": 50, "cations": 12}, "added_cations_1e14_per_cm2": {"Al": 5.44, "Ho": 5.44}, "method": "Learned potentials made this structure. NEP89 quenched the two films, and PET-MAD relaxed them, and then, with every mass set to 25 u, melted the middle of the stack at 5000 K, held it at 3200 K for 4.5 ps, cooled it to 1400 K in 9 ps and then to 100 K, and relaxed it. r²SCAN in our DFT code at 500 eV (PAW, Γ point, dipole correction) then relaxed it for up to 12 steps, towards 0.12 eV/Å. Atoms tagged 0 stayed where the potentials put them, and those tagged 2 moved as one body. The undoped stacks' and crystalline oxides' values were calculated beforehand in our DFT code, with the same PAW files. A threshold shift is the vacuum step of a blank, which is the same stack with a layer of HfO₂, less this stack's. The learned potential is poor for open 4f shells, so it melted Y in place of Ho, and only the DFT relaxation tells the two apart. There Ho is trivalent, with its 4f electrons held in the core, so their levels are left out of the gap. The blank's layer has as many cations as this one. What HSE06 adds to the blank is taken from a blank with eight. No cell was tested for whether bonds still join the silica to the hafnia.", "check_against_measurements": "At this dose the method failed its check. With La, Al and Y, mean shifts from the blank were 0.37 V off, where predicting no shift gives 0.29, though the three came out in the measured order. From the stack with no layer, which wasn't the check's zero, they were 0.20 V off. The measured values were interpolated or scaled from other doses, and the other elements and quantities are unchecked at this one. Measured with Al alone, in other stacks: +40 mV for each 10¹⁴/cm² (Suarez-Segovia et al., IEEE Electron Device Letters), and +0.12 V for 0.56 nm of its oxide (Zheng et al., IEEE Transactions on Electron Devices, 2022). No measured shift was compared for Ho.", "limits": "There is no silicon channel, gate metal or fixed charge, and the layer was put at the interface by hand. The potentials have no explicit long-range electrostatics. PET-MAD's energies favour large dipoles more than r²SCAN's do, so it probably exaggerates differences between layers. The slab's free faces can set its gap. The melt's height is fixed by an assumed volume for each oxide, which the added thickness mostly repeats.", "note": "This is one small glass. Its step scatters from glass to glass by 0.6 to 1.2 V, depending on the layer, so only the mean of many is a prediction. A state's shares are as our DFT code divides it among the atoms, and another division would give other shares.", "caution": "Some of these results are doubtful; see the notes after them.", "zero_of_the_shifts": "The blank only adds HfO₂ to HfO₂, which should shift nothing, yet its vacuum step lies 0.41 ± 0.05 V from that of the stack with no layer, for an unknown cause. So the zero of these shifts is unsure by about that much, and those from the blank were mostly more negative than the measured ones. This layer's mean shift is negative from the blank and positive from the stack with no layer, so the calculation doesn't show which way it moves a threshold.", "threshold_shift_of_all_cells_V": {"mean": -0.282, "standard_error": 0.087, "cells": 128, "mean_from_the_stack_with_no_layer": 0.128}, "r2SCAN": {"vacuum_step_hafnia_less_silica_eV": -1.78, "slab_gap_eV": 4.247, "highest_filled_state_shares": {"O": 0.95, "Si": 0.02, "Hf": 0.0, "Ho": 0.0, "Al": 0.02}, "lowest_empty_state_shares": {"O": 0.4, "Si": 0.0, "Hf": 0.6, "Ho": 0.0, "Al": 0.0}, "threshold_shift_V": 0.093, "largest_force_left_eV_per_angstrom": 0.099, "dopants": {"Al": {"effective_coordination_number": 3.94, "oxygen_bond_angstrom": 1.775, "share_of_its_oxygens_on_Si": 0.36, "share_of_its_oxygens_on_Hf": 0.41}, "Ho": {"effective_coordination_number": 5.13, "oxygen_bond_angstrom": 2.245, "share_of_its_oxygens_on_Si": 0.36, "share_of_its_oxygens_on_Hf": 0.52}}, "Si_O_Si_bridges": 41, "oxygens_on_one_Si": 14, "O_O_bonds": 0}, "structure_from_the_learned_potentials": {"cell_angstrom": [10.5, 10.5, 30.0], "elements": "O O O O O Si O Si O O O O Si O Si O Si O Si O O O O Si O Si Si Si O Si O O O Si O Si Si O Si Si O O Si O O Si O Si O O O O O O O Si Si O O O O Si O O O O O O Si O O Si O Hf O O O O Hf Hf O O Hf O O Hf O O Hf O Hf O O O O O Hf O Hf O O O O O O O Hf O O O Hf Hf Hf O O Hf O Hf Hf O O O Hf Hf Hf O O O O O O Hf Hf Hf O O Hf O O O O O O Hf O O O O O Ho Al O O O Ho Al O Al O Ho O O O O Ho Al Al Al Ho O O O Ho O", "tags": "000101110101011001100000000101101110000000101101110011000101111110111101122221211211221121212222121122221221211221121212221111222112111211111212111111111111111111111111111111", "positions_angstrom": [[1.98, 3.914, 7.948], [7.871, 2.614, 8.066], [5.545, 5.747, 6.57], [4.563, 7.83, 10.086], [4.013, 0.08, 5.99], [1.067, 3.734, 12.781], [2.178, 7.321, 11.015], [2.036, 5.736, 10.907], [9.98, 6.447, 5.188], [8.743, 9.078, 12.37], [4.756, 4.007, 8.338], [6.512, 8.11, 13.052], [0.583, 4.335, 8.678], [6.814, 8.989, 10.447], [3.425, 8.364, 11.125], [0.914, 9.46, 8.928], [7.845, 2.907, 6.451], [3.366, 5.101, 10.29], [1.985, 0.033, 9.513], [8.814, 4.104, 5.93], [8.344, 1.584, 5.616], [6.611, 7.559, 8.247], [1.002, 4.284, 5.534], [5.262, 9.753, 6.606], [1.362, 9.98, 6.414], [8.335, 0.04, 6.138], [10.143, 5.045, 6.029], [10.379, 1.602, 11.232], [5.351, 8.254, 5.983], [4.83, 3.009, 15.043], [10.408, 0.841, 12.66], [2.798, 0.661, 8.242], [7.658, 4.336, 12.566], [7.488, 8.217, 11.778], [2.306, 2.648, 12.95], [9.176, 7.733, 5.827], [5.084, 4.227, 6.768], [10.095, 8.07, 7.123], [2.203, 3.553, 6.36], [0.196, 9.522, 7.479], [6.27, 3.27, 6.2], [4.989, 9.603, 8.193], [3.894, 2.307, 12.441], [9.394, 0.018, 7.393], [8.907, 1.654, 10.491], [4.601, 4.126, 9.983], [2.123, 1.965, 6.055], [7.783, 5.81, 16.465], [4.85, 3.202, 13.408], [8.892, 6.765, 17.216], [6.756, 10.362, 6.477], [8.835, 9.25, 5.209], [3.846, 8.504, 12.657], [7.788, 6.668, 11.244], [10.26, 2.956, 8.85], [2.582, 0.539, 6.642], [6.294, 7.138, 6.7], [2.95, 9.811, 10.56], [7.734, 7.048, 6.019], [7.043, 6.551, 15.27], [8.331, 4.293, 10.041], [7.424, 5.079, 11.165], [4.272, 4.363, 15.777], [1.735, 5.156, 12.42], [1.133, 1.127, 10.339], [10.331, 5.324, 7.631], [4.22, 2.748, 10.891], [0.82, 5.242, 9.98], [8.74, 2.876, 9.396], [3.666, 1.944, 15.47], [3.7, 4.014, 5.952], [5.768, 8.545, 9.261], [8.181, 0.935, 14.324], [1.78, 7.382, 23.284], [5.278, 0.7, 24.812], [0.03, 1.013, 22.985], [5.277, 3.507, 24.75], [1.763, 2.361, 20.926], [8.781, 2.132, 23.279], [5.285, 1.086, 19.314], [0.042, 9.866, 14.814], [1.778, 0.7, 24.807], [3.602, 3.797, 20.63], [7.996, 9.113, 15.732], [5.282, 8.76, 24.758], [5.281, 7.384, 23.288], [1.858, 7.704, 17.299], [10.377, 8.047, 19.037], [3.531, 10.048, 24.383], [1.762, 7.61, 20.991], [0.032, 10.05, 24.381], [3.779, 2.619, 19.023], [3.53, 1.014, 22.992], [8.78, 5.947, 24.809], [5.275, 5.946, 24.811], [7.034, 8.792, 22.806], [8.581, 1.165, 19.558], [0.03, 6.266, 22.989], [7.131, 0.411, 16.047], [5.271, 7.746, 21.261], [1.778, 5.946, 24.805], [3.53, 6.267, 22.989], [1.776, 3.507, 24.744], [7.029, 6.268, 22.996], [8.848, 10.2, 20.927], [3.523, 3.536, 22.794], [0.027, 4.796, 24.374], [7.057, 10.381, 19.26], [0.03, 8.787, 22.803], [8.554, 4.942, 20.445], [0.02, 3.909, 20.465], [3.526, 4.796, 24.375], [5.279, 2.132, 23.282], [10.15, 2.764, 18.863], [4.699, 7.33, 16.769], [7.031, 10.05, 24.387], [5.242, 2.446, 21.178], [1.779, 2.132, 23.276], [6.927, 8.925, 20.71], [1.783, 8.758, 24.753], [8.779, 3.508, 24.748], [0.025, 3.538, 22.791], [1.797, 6.633, 19.159], [5.204, 6.392, 18.489], [0.03, 9.125, 20.732], [0.121, 3.773, 14.11], [7.028, 3.541, 22.796], [7.03, 1.017, 22.998], [8.782, 8.759, 24.761], [3.304, 5.422, 18.267], [5.452, 0.44, 17.375], [7.028, 4.797, 24.38], [6.928, 3.764, 20.714], [3.593, 9.005, 20.754], [8.804, 7.668, 21.108], [8.785, 0.701, 24.809], [8.84, 6.635, 19.291], [1.787, 10.109, 21.154], [3.752, 7.839, 19.148], [6.904, 7.503, 19.224], [8.782, 2.473, 21.137], [3.539, 8.79, 22.802], [1.932, 4.893, 20.582], [8.781, 7.386, 23.289], [6.345, 2.489, 15.44], [5.623, 9.622, 15.002], [3.958, 0.76, 12.914], [6.799, 5.339, 17.671], [0.084, 5.494, 19.132], [10.325, 8.254, 16.291], [0.035, 4.99, 15.452], [2.989, 9.643, 15.076], [1.395, 4.597, 16.46], [5.303, 4.931, 20.2], [1.728, 0.806, 14.539], [4.277, 9.733, 13.805], [6.944, 2.438, 19.221], [6.777, 8.2, 14.764], [1.259, 1.585, 16.594], [2.814, 6.242, 15.949], [3.284, 0.07, 19.129], [0.318, 0.385, 19.126], [8.765, 0.98, 17.349], [0.534, 6.622, 15.105], [2.83, 3.178, 17.11], [9.32, 10.232, 13.566], [1.875, 0.868, 19.953], [10.444, 1.466, 17.658], [8.136, 3.162, 14.168], [0.133, 3.174, 11.609], [5.214, 10.227, 20.838], [5.907, 4.812, 10.617], [3.866, 9.335, 17.072], [8.786, 4.628, 15.815]]}, "structure_after_r2SCAN": {"cell_angstrom": [10.5, 10.5, 30.0], "elements": "O O O O O Si O Si O O O O Si O Si O Si O Si O O O O Si O Si Si Si O Si O O O Si O Si Si O Si Si O O Si O O Si O Si O O O O O O O Si Si O O O O Si O O O O O O Si O O Si O Hf O O O O Hf Hf O O Hf O O Hf O O Hf O Hf O O O O O Hf O Hf O O O O O O O Hf O O O Hf Hf Hf O O Hf O Hf Hf O O O Hf Hf Hf O O O O O O Hf Hf Hf O O Hf O O O O O O Hf O O O O O Ho Al O O O Ho Al O Al O Ho O O O O Ho Al Al Al Ho O O O Ho O", "tags": "000101110101011001100000000101101110000000101101110011000101111110111101122221211211221121212222121122221221211221121212221111222112111211111212111111111111111111111111111111", "positions_angstrom": [[1.98, 3.914, 7.948], [7.871, 2.614, 8.066], [5.545, 5.747, 6.57], [4.619, 7.844, 10.092], [4.013, 0.08, 5.99], [1.096, 3.773, 12.663], [2.151, 7.356, 10.884], [2.051, 5.769, 10.85], [9.98, 6.447, 5.188], [8.827, 9.093, 12.214], [4.756, 4.007, 8.338], [6.494, 8.262, 12.835], [0.583, 4.335, 8.678], [6.88, 9.091, 10.321], [3.42, 8.354, 11.058], [0.914, 9.46, 8.928], [7.845, 2.907, 6.451], [3.395, 5.139, 10.282], [1.985, 0.034, 9.497], [8.814, 4.104, 5.93], [8.344, 1.584, 5.616], [6.611, 7.559, 8.247], [1.002, 4.284, 5.534], [5.262, 9.753, 6.606], [1.362, 9.98, 6.414], [8.335, 0.04, 6.138], [10.143, 5.045, 6.029], [10.383, 1.663, 11.152], [5.351, 8.254, 5.983], [4.845, 3.135, 14.778], [10.408, 0.934, 12.594], [2.798, 0.661, 8.242], [7.702, 4.419, 12.482], [7.544, 8.287, 11.621], [2.317, 2.666, 12.773], [9.176, 7.733, 5.827], [5.084, 4.227, 6.768], [10.095, 8.07, 7.123], [2.203, 3.553, 6.36], [0.196, 9.522, 7.479], [6.27, 3.27, 6.2], [4.989, 9.603, 8.193], [3.896, 2.304, 12.259], [9.394, 0.018, 7.393], [8.882, 1.7, 10.482], [4.611, 4.146, 9.948], [2.123, 1.965, 6.055], [7.744, 5.836, 16.123], [4.874, 3.242, 13.142], [8.854, 6.833, 16.792], [6.756, 10.362, 6.477], [8.835, 9.25, 5.209], [3.765, 8.416, 12.62], [7.794, 6.729, 11.112], [10.26, 2.956, 8.85], [2.582, 0.539, 6.642], [6.294, 7.138, 6.7], [2.967, 9.817, 10.531], [7.734, 7.048, 6.019], [6.965, 6.552, 14.946], [8.34, 4.352, 9.963], [7.433, 5.142, 11.081], [4.221, 4.518, 15.424], [1.784, 5.209, 12.383], [1.145, 1.148, 10.303], [10.331, 5.324, 7.631], [4.202, 2.721, 10.714], [0.823, 5.254, 9.966], [8.731, 2.912, 9.376], [3.682, 2.068, 15.202], [3.7, 4.014, 5.952], [5.788, 8.572, 9.23], [8.055, 0.94, 14.034], [1.698, 7.596, 22.778], [5.195, 0.913, 24.305], [-0.053, 1.227, 22.479], [5.194, 3.72, 24.243], [1.658, 2.539, 20.448], [8.698, 2.346, 22.773], [5.201, 1.267, 18.872], [0.005, 10.007, 14.689], [1.695, 0.914, 24.3], [3.528, 4.053, 20.086], [7.951, 9.162, 15.48], [5.199, 8.974, 24.252], [5.198, 7.598, 22.782], [1.849, 7.721, 16.887], [10.242, 8.247, 18.511], [3.448, 10.262, 23.877], [1.694, 7.805, 20.465], [-0.051, 10.264, 23.875], [3.632, 2.705, 18.594], [3.447, 1.228, 22.485], [8.698, 6.161, 24.303], [5.192, 6.16, 24.305], [6.951, 9.006, 22.3], [8.509, 1.353, 19.081], [-0.053, 6.48, 22.483], [7.077, 0.456, 15.788], [5.205, 7.931, 20.754], [1.696, 6.16, 24.298], [3.447, 6.481, 22.483], [1.694, 3.721, 24.238], [6.946, 6.481, 22.49], [8.785, 10.396, 20.442], [3.44, 3.75, 22.288], [-0.056, 5.01, 23.868], [7.011, 10.533, 18.734], [-0.053, 9.001, 22.297], [8.497, 5.126, 20.029], [-0.059, 4.073, 20.036], [3.443, 5.01, 23.869], [5.196, 2.346, 22.776], [10.071, 2.928, 18.414], [4.597, 7.322, 16.345], [6.948, 10.264, 23.881], [5.156, 2.655, 20.674], [1.696, 2.345, 22.769], [6.87, 9.109, 20.203], [1.7, 8.972, 24.247], [8.696, 3.722, 24.242], [-0.058, 3.752, 22.284], [1.762, 6.698, 18.73], [5.167, 6.513, 18.109], [-0.034, 9.326, 20.21], [0.155, 3.8, 13.982], [6.945, 3.755, 22.29], [6.947, 1.231, 22.492], [8.699, 8.973, 24.255], [3.321, 5.398, 18.188], [5.339, 0.568, 16.974], [6.945, 5.011, 23.874], [6.872, 3.936, 20.222], [3.517, 9.185, 20.255], [8.728, 7.871, 20.617], [8.702, 0.914, 24.302], [8.757, 6.785, 18.85], [1.715, 10.3, 20.69], [3.743, 7.992, 18.667], [6.839, 7.684, 18.725], [8.702, 2.655, 20.654], [3.456, 9.004, 22.295], [1.797, 5.065, 20.246], [8.698, 7.6, 22.783], [6.36, 2.642, 15.19], [5.53, 9.595, 14.836], [3.961, 0.761, 12.723], [6.805, 5.408, 17.382], [0.017, 5.663, 18.698], [10.305, 8.337, 16.045], [-0.003, 5.142, 15.186], [2.9, 9.709, 14.842], [1.431, 4.902, 16.158], [5.301, 5.14, 19.82], [1.694, 0.887, 14.299], [4.227, 9.753, 13.625], [6.867, 2.587, 18.742], [6.725, 8.227, 14.546], [1.217, 1.848, 16.193], [2.733, 6.46, 15.337], [3.214, 0.178, 18.678], [0.287, 0.535, 18.648], [8.732, 1.157, 16.911], [0.436, 6.764, 14.724], [2.779, 3.372, 16.71], [9.291, 10.278, 13.418], [1.835, 1.053, 19.484], [10.403, 1.635, 17.231], [8.201, 3.15, 13.972], [0.152, 3.237, 11.494], [5.164, 10.406, 20.363], [5.911, 4.835, 10.586], [3.864, 9.383, 16.74], [8.775, 4.664, 15.539]]}, "notes_on_the_results": {"known_limit": "Where our DFT code holds a lanthanide's 4f shell in the core, it uses pslibrary's PAW files with an added f projector. That projector was set by agreement with VASP, so a repeat in VASP isn't wholly independent. "}, "run_times": ["melt and quench of 2 cells with the learned potential PET-MAD, 64 runs (174 atoms): 2,247 to 5,195 s each on 4 vCPUs (AMD EPYC, Intel Xeon).", "r²SCAN relaxation in our DFT code, 128 runs (174 atoms): 154 to 872 s each on 16 vCPUs (AMD EPYC, Intel Xeon).", "HSE06 single point in our DFT code, 4 runs (174 atoms): 819 to 1,365 s each on 16 vCPUs (AMD EPYC, Intel Xeon)."]}